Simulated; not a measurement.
{"formula": "Ca3Ni8In4", "space_group": "P6_3mc", "property": "Bader charges", "method": {"name": "r²SCAN, with Bader's analysis of the density", "program": "our DFT code", "known_error": "In our tests on over 100 crystals, our DFT code's and VASP's mean charges of an element differed by 0.01 e in the median, and by about 0.3 e at most, in perchlorates, where our DFT code's match a calculation with all the electrons."}, "notes": ["Sites are numbered by element in the order of the structure's list, and are given only where an element's atoms differ by 0.05 e or more.", "A Bader charge is not an oxidation state: in a salt it's usually smaller, and in an alloy it also counts how the atoms share the space.", "Our own script averages the atoms' charges, and gives any maximum of the density on a bond between two like atoms of a non-metal or metalloid to those atoms.", "Electrons between the atoms, as in an electride, count as an atom's unless the density has a maximum there."], "structure": {"cell": {"a": 8.918, "c": 7.466}, "sites": [["Ca", "6c", 0.4708, 0.5292, 0], ["Ni", "2a", 0, 0, 0.232], ["Ni", "2b", "1/3", "2/3", 0.3076], ["Ni", "6c", 0.0969, 0.9031, 0.9841], ["Ni", "6c", 0.159, 0.841, 0.6717], ["In", "2b", "1/3", "2/3", 0.6594], ["In", "6c", 0.1691, 0.8309, 0.3031]], "relaxed_in": "r²SCAN", "starting_structure": "a measured one from the Crystallography Open Database"}, "values": {"mean_charges_e": {"Ca": 1.35, "Ni": -0.46, "In": -0.1}, "charges_of_unlike_sites_e": {"Ni1": -0.17, "Ni2": -0.92, "Ni3": -0.35, "Ni4": -0.51, "In1": -0.42, "In2": 0.0}, "mean_basin_volumes_Å3": {"Ca": 14.2, "Ni": 15.6, "In": 22.4}}, "ground_state": {"method": "r²SCAN", "program": "our DFT code", "energy_above_hull_meV_per_atom": 6, "magnetic_order": "none"}, "run_times": {"this_property": ["Our DFT code, r²SCAN single point with Bader charges (30 atoms, 252 k-points): 95 s on 16 vCPUs (AMD EPYC)."]}}